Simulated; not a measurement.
{"formula": "Cs2HfCl4F2", "space_group": "C2/m", "property": "band gap", "method": {"name": "HSE06, without phonons or spin–orbit coupling, but for the values that name the coupling", "program": "dft"}, "notes": ["The change that spin–orbit coupling makes to the gap is from HSE06 made self-consistent with it."], "values": {"band_gap_eV": 5.78, "gap_type": "direct", "valence_top_at": "Γ", "conduction_bottom_at": "Γ", "least_direct_gap_eV": 5.78, "band_gap_with_spin_orbit_eV": 5.77, "least_direct_gap_with_spin_orbit_eV": 5.77}, "structure": {"cell": {"a": 11.804, "b": 7.21, "c": 5.818, "beta": 100.95}, "sites": [["Cs", "4i", 0.3303, 0, 0.6696], ["Hf", "2a", 0, 0, 0], ["Cl", "8j", 0.0941, 0.2442, 0.8042], ["F", "4i", 0.134, 0, 0.2605]], "relaxed_in": "r²SCAN+rVV10", "starting_structure": "a calculated one from the Alexandria database"}, "ground_state": {"method": "r²SCAN+rVV10", "program": "dft", "energy_above_hull_meV_per_atom": 29, "band_gap_eV": 4.83, "band_gap_with_spin_orbit_eV": 4.82, "magnetic_order": "none"}, "notes_on_the_results": {"on_the_method": {"known_error": "In our tests on ten ionic halides to which it gave 4 to 6 eV, HSE06 was 1.1 to 2.6 eV narrower than the measured band gap."}}, "run_times": {"this_property": ["HSE06 single point with band energies, 2 runs (9 atoms): 10 s (18 k-points, bands at 1 k-point) and 14 s (30 k-points, bands at 5 k-points) on 16 vCPUs (Intel Xeon).", "HSE06+SOC single point with band energies (9 atoms, 18 k-points, bands at 1 k-point): 51 s on 16 vCPUs (Intel Xeon).", "Together these used 20 vCPU-minutes."]}}